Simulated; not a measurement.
{"series": "Ions by the loss of PMe3 from Hf(PMe3)X4, in the gas", "what_changes": "the ligand X", "about": "These values are gathered from the members' own records, and the series may have further members that aren't given here. A pair of members is compared in the methods that have both. The methods disagree on it if two put it in opposite orders, each by more than any stated margin, and it's otherwise too close to tell if one is within that margin. Signs are counted likewise. A percentage is null where the mean size is within the margin. Agreement between methods doesn't show that they're right.", "quantities": [{"quantity": "the threshold at 0 K of dissociative ionisation, in eV", "methods_and_checks": ["A threshold is the least energy that an electron has to bring for the parts at rest, with no barrier or resonance calculated, and a negative one means that the step gives out energy. Single points in PySCF, in a triple-zeta basis with diffuse functions (quadruple zeta for CCSD(T)), on ωB97X-D3(BJ) structures, with a shared spin–orbit shift and, unless the value is vertical, zero-point energy. A member may never have been made. Each ion has the lowest form that any start reached. Other isomers weren't searched for, and may lie lower. The check that follows covers only the members that are marked as within it. On 16 measured thresholds of dissociative ionisation (of halomethanes, three hydrides and three carbonyls), ωB97M-V is off by a mean of 0.25 eV (2.1%), which passes the limit of 3% that was set beforehand, as do its trends."], "members": [{"member": "e⁻ + HfF4(PMe3) → HfF4⁺ + PMe3 + 2 e⁻ (X = F)", "ωB97M-V": 14.93, "PBE0-D3(BJ)": 14.81, "r²SCAN-D4": 14.65, "B2GP-PLYP-D3(BJ)": 15.28}, {"member": "e⁻ + HfCl4(PMe3) → HfCl4⁺ + PMe3 + 2 e⁻ (X = Cl)", "ωB97M-V": 12.46, "PBE0-D3(BJ)": 12.36, "r²SCAN-D4": 12.24, "B2GP-PLYP-D3(BJ)": 12.62}, {"member": "e⁻ + Hf(OMe)4(PMe3) → Hf(OMe)4⁺ + PMe3 + 2 e⁻ (X = OMe, methoxo)", "ωB97M-V": 9.61, "PBE0-D3(BJ)": 9.47, "r²SCAN-D4": 9.26, "B2GP-PLYP-D3(BJ)": 9.77}], "agreement": {"margin": 0.05, "all methods": {"on_each_member's_sign": {"agree": 3, "disagree": 0}, "on_each_pair's_order": {"agree": 3, "disagree": 0}}, "PBE0-D3(BJ) against ωB97M-V": {"on_each_member's_sign": {"agree": 3, "disagree": 0}, "on_each_pair's_order": {"agree": 3, "disagree": 0}, "mean_difference": -0.12, "mean_absolute_difference_as_percent_of_the_mean_size": 1.0, "mean_absolute_difference_in_changes_between_members_as_percent_of_their_mean_size": 0.8}, "r²SCAN-D4 against ωB97M-V": {"on_each_member's_sign": {"agree": 3, "disagree": 0}, "on_each_pair's_order": {"agree": 3, "disagree": 0}, "mean_difference": -0.283, "mean_absolute_difference_as_percent_of_the_mean_size": 2.3, "mean_absolute_difference_in_changes_between_members_as_percent_of_their_mean_size": 2.4}, "B2GP-PLYP-D3(BJ) against ωB97M-V": {"on_each_member's_sign": {"agree": 3, "disagree": 0}, "on_each_pair's_order": {"agree": 3, "disagree": 0}, "mean_difference": 0.223, "mean_absolute_difference_as_percent_of_the_mean_size": 1.8, "mean_absolute_difference_in_changes_between_members_as_percent_of_their_mean_size": 3.6}}}, {"quantity": "the threshold at 0 K of dissociative attachment, with the electron on what remains, in eV", "methods_and_checks": ["A threshold is the least energy that an electron has to bring for the parts at rest, with no barrier or resonance calculated, and a negative one means that the step gives out energy. Single points in PySCF, in a triple-zeta basis with diffuse functions (quadruple zeta for CCSD(T)), on ωB97X-D3(BJ) structures, with a shared spin–orbit shift and, unless the value is vertical, zero-point energy. A member may never have been made. Each ion has the lowest form that any start reached. Other isomers weren't searched for, and may lie lower. Thresholds of attachment aren't checked against measurements."], "members": [{"member": "e⁻ + HfF4(PMe3) → HfF4⁻ + PMe3 (X = F)", "ωB97M-V": 0.52, "PBE0-D3(BJ)": 0.54, "r²SCAN-D4": 0.5, "B2GP-PLYP-D3(BJ)": 0.62}, {"member": "e⁻ + HfCl4(PMe3) → HfCl4⁻ + PMe3 (X = Cl)", "ωB97M-V": -0.13, "PBE0-D3(BJ)": 0.01, "r²SCAN-D4": -0.08, "B2GP-PLYP-D3(BJ)": 0.13}, {"member": "e⁻ + Hf(OMe)4(PMe3) → Hf(OMe)4⁻ + PMe3 (X = OMe, methoxo)", "ωB97M-V": 1.26, "PBE0-D3(BJ)": 1.23, "r²SCAN-D4": 1.12, "B2GP-PLYP-D3(BJ)": 1.42}], "agreement": {"margin": 0.05, "all methods": {"on_each_member's_sign": {"agree": 2, "disagree": 1}, "on_each_pair's_order": {"agree": 3, "disagree": 0}}, "PBE0-D3(BJ) against ωB97M-V": {"on_each_member's_sign": {"agree": 2, "disagree": 0, "too_close_to_tell": 1}, "on_each_pair's_order": {"agree": 3, "disagree": 0}, "mean_difference": 0.0433, "mean_absolute_difference_as_percent_of_the_mean_size": 9.9, "mean_absolute_difference_in_changes_between_members_as_percent_of_their_mean_size": 12.2}, "r²SCAN-D4 against ωB97M-V": {"on_each_member's_sign": {"agree": 3, "disagree": 0}, "on_each_pair's_order": {"agree": 3, "disagree": 0}, "mean_difference": -0.0367, "mean_absolute_difference_as_percent_of_the_mean_size": 11.0, "mean_absolute_difference_in_changes_between_members_as_percent_of_their_mean_size": 13.7}, "B2GP-PLYP-D3(BJ) against ωB97M-V": {"on_each_member's_sign": {"agree": 2, "disagree": 1}, "on_each_pair's_order": {"agree": 3, "disagree": 0}, "mean_difference": 0.173, "mean_absolute_difference_as_percent_of_the_mean_size": 27.2, "mean_absolute_difference_in_changes_between_members_as_percent_of_their_mean_size": 11.5}}}]}